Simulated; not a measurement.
{"formula": "CaY5N6", "space_group": "C2/m", "property": "Bader charges", "method": {"name": "r²SCAN, with Bader's analysis of the density", "program": "our DFT code", "known_error": "In our tests on over 100 crystals, our DFT code's and VASP's mean charges of an element differed by 0.01 e in the median, and by about 0.3 e at most, in perchlorates, where our DFT code's match a calculation with all the electrons."}, "notes": ["A Bader charge is not an oxidation state: in a salt it's usually smaller, and in an alloy it also counts how the atoms share the space.", "Our own script averages the atoms' charges, and gives any maximum of the density on a bond between two like atoms of a non-metal or metalloid to those atoms.", "Electrons between the atoms, as in an electride, count as an atom's unless the density has a maximum there."], "structure": {"cell": {"a": 6.012, "b": 10.405, "c": 6.005, "beta": 109.53}, "sites": [["Ca", "2a", 0, 0, 0], ["Y", "2d", 0, 0.5, 0.5], ["Y", "4g", 0, 0.333, 0], ["Y", "4h", 0, 0.1658, 0.5], ["N", "4i", 0.2585, 0, 0.7433], ["N", "8j", 0.243, 0.3278, 0.7457]], "relaxed_in": "r²SCAN", "starting_structure": "a calculated one from the Alexandria database"}, "values": {"mean_charges_e": {"Ca": 1.44, "Y": 1.97, "N": -1.88}, "mean_basin_volumes_Å3": {"Ca": 11.8, "Y": 13.1, "N": 16.6}}, "ground_state": {"method": "r²SCAN", "program": "our DFT code", "energy_above_hull_meV_per_atom": 52, "magnetic_order": "none"}, "notes_on_the_results": {"notes": ["The remaining notes are on the crystal's structure and ground state.", "The ground state's Fermi level lies about 0.5 eV below a gap of about 1.0 eV, with 1 hole between them for every 12 atoms."]}, "run_times": {"this_property": ["Our DFT code, r²SCAN single point with Bader charges (12 atoms, 8×8×8 k-mesh): 22 s on 16 vCPUs (Intel Xeon)."]}}